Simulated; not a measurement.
{"film": "Al3Sc", "face": "Al₃Sc(111)", "precursor": "ScCl3", "co_reactants": ["Al(N(CH3)2)3", "H2"], "about": "A calculated cycle of thermal atomic layer deposition (ALD), in growth on one face of the film itself, so it says nothing of nucleation on another material. Its values are calculated, and use a measurement only where they say so. The precursor and the process may never have been tried, and volatility wasn't calculated. * marks an adsorbed species, (g) a gas and (s) a solid. Formulas show which atoms are joined, and no multiple bonds.", "caveat": "In rev-vdW-DF2's tests of this slab with Cl, CO and an adatom, a finer k-mesh than the energies' moved an energy of adsorption by up to 0.03 eV (2.3%), a wider cell (where the site was the same) by 0.04 eV (2.8%), and more held layers by 0.11 eV (7.6%), where the percentages are of those energies' mean size.", "series": ["Thermal ALD on Al₃Sc(111) with Al(N(CH3)2)3 and then H2, in which the metal's precursor changes", "Thermal ALD on Al₃Sc(111) from ScCl3, in which the co-reactant changes", "Thermal ALD from ScCl3 and Al(N(CH3)2)3 and then H2, in which the film or its face changes"], "conditions": "ScCl3 at 10 Pa for 2 s, then Al(N(CH3)2)3 at 100 Pa for 10 s, then H2 at 100 Pa for 10 s, each followed by 5 s in vacuum. Single ScCl3 units are in equilibrium with larger molecules, which are taken to land as such units with no barrier. Single Al(N(CH3)2)3 units are in equilibrium with larger molecules, which are taken to land as such units with no barrier.", "method": {"slab": "The slab was cut from the crystal at rev-vdW-DF2's lattice (a = 4.094 Å), and is 7.3 Å thick, with its lowest 50% of atoms held and Al and Sc outermost. In rev-vdW-DF2 it had the lowest surface energy of 9 endings of 5 low-index faces that aren't polar, each in its smallest cell, at chemical potentials midway between those of the film's equilibria with its two neighbouring solids.", "dft": "Plane-wave PAW DFT in our DFT code. Each adsorbed fragment and each step was calculated alone on a slab about 11 to 14 Å wide. Learned potentials proposed poses and paths, and rev-vdW-DF2 gave the structures and the adsorbates' harmonic vibrations. r²SCAN+rVV10, optB88-vdW and RPBE are single points on those. optB88-vdW is close kin to rev-vdW-DF2, so their agreement shows little. RPBE has no dispersion, and can leave a molecule unbound on those structures, which acts as a false barrier to its landing, so its kinetics means little for bulky precursors.", "network": "The steps were listed by rule: the loss of each ligand, the scissions of small fragments, chosen transfers of H and of ligands, and the ways to volatile products. A step outside that list may be faster. A metal complex or silane that any of our cycles doses is taken only in the pose in which it lands, even where a step makes it on the face. Some have a form that is lower by 0.2 to about 2 eV, so such a step can be far too slow. A larger ligand breaks down only by the one or two routes that a rough search with the learned potential PET-MAD found easiest, and takes H in one order. That choice matters: for one Ru precursor, adding other cycles' carbon fragments cut the growth 7 to 600 times, and the precursor's own deposition thousands of times. The co-reactant by itself runs on all this cycle's steps, which depend on the precursor's ligands, so its own deposit, and whether growth counts as self-limited, can differ greatly between cycles on one face.", "rates": "Harmonic transition-state theory, on the adsorbates' own modes less a saddle's lowest, with those under 50 cm⁻¹ raised to that, and ideal gases with their full entropy. There's no tunnelling, and equivalent paths count once. Diffusion and a molecule's landing in its adsorbed state are assumed to have no barrier. An atom joins or leaves a solid, with no barrier, as a bare adatom. On a flat face a lone one usually lies well above the solid, so the last ligand may leave more easily at a real step or island. A metal atom can also do so with one of the face's O, as at a kink, and in a further run with one halogen. Either can give etching, which may or may not be real. Where DFT's layers of a compound film's own elements, or of Al or Zn, gather into islands, atoms also pass straight between those and the solids, which can speed etching as well as growth, though a step's values are a lone adatom's. Other atoms first have to leave theirs.", "simulation": "Our own mean-field rate equations, with 15 sites a nm² and nothing fitted to measurements, ran from the clean face for up to 100 cycles. Residues can go on building up for thousands, so even a growth that isn't marked as still changing may later fall, or stop. By-products never return, one with a metal, Si or B but no C or H leaves no faster than its vapour pressure in that functional allows (where it isn't also a reactant, and the calculated solids and 100 Pa of O2 can make it up; RPBE's is often many powers of ten above the others', and can give false etching), and the face keeps its structure. In a cycle, residues stay on top and block the face, and a solid that their chemical potentials favour is only noted. The precursor was also run by itself, on the steps that all its cycles on this face share, and once more with its metal's carbides, nitrides, oxides and phosphides free to grow and one atomic layer of the film within reach. Any carbon of its own can also become graphite, with no barrier, in a third such run, and in no other. In those three its own O, and its N except on a nitride, are crowded as its other fragments are. No other solid has a surface of its own, so the model can miss the growth of an oxide that ends a real window. The cycles ended sooner only where they repeated exactly, or were very slow to integrate. Any others are marked as still changing if their deposit varied by over 5% plus 0.005 atoms a nm² in the last 30, unless they swing. A swing's mean can depend on the time steps. The metal and each calculated compound of the film's two elements can grow, with no barrier to nucleation or to mixing, though a bare metal atom reaches a compound only through its pure solid, and one atomic layer of the earlier film can react in each cycle, or in the whole of a reactant's run by itself. Many windows rest on that depth. Bare foreign adatoms that are under 1e-20 a site name no solid, unless the face also holds islands of them, or bare carbon chains.", "crowding": "A fragment's binding weakens as in DFT's layers of it, or of one with the same two or more atoms other than H, and steeply beyond the densest, which a small cell can make too sharp for a large ligand. Any other, and NH3, is raised by the layer's spreading pressure times its van der Waals footprint, and if it's volatile by at most its binding. Any attraction in DFT's layers is left out, unless single atoms gather into islands. A gas with a calculated vapour pressure counts as volatile above 1e-4 Pa, a sharp switch that can itself start or stop the growth. Only this cycle's own layers lend their curves, so another cycle on this face may crowd the same fragment differently. A molecule that may lie on top of the layer takes almost no room, so one that evaporates slowly can pile up past a layer. A metal complex's saddle is raised as its reactants are, and any other by the mean of its two sides. There are no hydrogen bonds between unlike species, so NH3 and H2O are hindered too much. In 5678 of our rev-vdW-DF2 calculations of a fragment or a saddle in a layer of another, made after this rule was chosen, the mean rise was 0.52 eV, and 0.80 eV by this rule, whose mean error was 0.50 eV (77% of the rises' mean size). 40% of those layers were of O, CO, Cl or F, and 75% on pure metals. A full layer can jam, since a step's products need their whole size in it, which can give a false lack of growth. Growth can be very sensitive to those sizes: making one residue 7% smaller cut one cycle's a hundredfold, and giving fragments that differ only in H their own sizes, in place of one, moved some onsets by over 200 K, in several functionals alike. The model also assumes that H crowds only H, that bare metal atoms crowd only each other, that a co-reactant's own O, N, halogen, Si, B, Al or Zn species crowd only each other (but for O beside a halide or oxide precursor), and that all the rest crowd each other. In DFT's layers those groups do crowd each other. The assumption stands in for a real layer's defects and for reactions on top of it, so the groups' amounts can add up to more than a real face holds. One further run has a single group. Where a layer was calculated in two cells, and its lone fragment binds more strongly in the wider one than in the narrower, that gain is left out, as is any smaller repulsion."}, "checks_against_measurements": ["This model missed our pass mark against published processes (70% of each outcome right, and temperatures within 50 K, better than guessing their median and 75% in order). So did an earlier version, whose cases guided its changes. It ran at its own doses, on flat faces, and is fitted to no case, but wasn't built blind to any. Growth counted, self-limited or not, at any temperature that the paper tried, unless one foreign solid stayed favoured. The figures are rev-vdW-DF2's. Its new cases are too few for a pass. Of 6 processes that grew the metal, it grew it in 3, but all of those are just old cases with one more dose. In 6 that grew an oxide or a nitride, it grew no metal, but nothing else either. For 7 precursors, its temperatures of decomposition were a mean 219 K from the published ones (42% of the absolute temperature; +162 K with its sign), or 120 K (23%; +40 K) if their carbon can become graphite, against 85 K for guessing their median. Many of the published ones are only upper bounds, and one is disputed. On the old cases, which are no test of the changes, it grew the metal in 19 of the 24 that did (RPBE in 4, and rev-vdW-DF2 in 2 if every adsorbate crowds every other), and wrongly in 3 of the 11 that didn't. It was off by 78 K (16%; +58 K) in 18 lowest reported temperatures of growth, against 47 K for guessing, and by 267 K (50%; +255 K) in 8 of decomposition, or 126 K (24%; +37 K) with graphite, against 86 K. Temperatures outside 50 to 650 °C count as those ends, and without graphite 9 of the 15 precursors didn't decompose below 650 °C. Most of the processes that grew the metal burn the ligands of Ru, Rh or Ir, and none confirms the model's growth from a chloride, or of a silicide or an aluminide.", "Against the tabulated enthalpies of 26 whole reactions of 12 precursors (halides, carbonyls and RuO₄), for each molecule of precursor, the mean absolute error was 1.57 eV (47% of the mean size) in rev-vdW-DF2, 1.59 (47%) in r²SCAN+rVV10, 1.94 (57%) in optB88-vdW and 1.76 (52%) in RPBE. Every one was too far uphill in every method, so the methods' spread doesn't show this error. VASP repeated three of them in all but RPBE, and was a further 0.05 to 0.36 eV uphill (2% to 13% of the error). In rev-vdW-DF2, 93 differences between them of over 0.3 eV (5.1 on average) were 15% off, and 95% had the right sign. So rev-vdW-DF2 missed our pass mark (0.5 eV and 15%). For 3 that burn two precursors' ligands, the mean absolute error was 5.53 eV (8.9% of the mean size) in rev-vdW-DF2, 4.46 (7.1%) in r²SCAN+rVV10, 5.67 (9.1%) in optB88-vdW and 4.88 (7.8%) in RPBE. So rev-vdW-DF2 missed our pass mark (the same).", "Against 15 barriers of small molecules on Ru, Rh, Ir and NiAl, derived from measurements (three are those of functionals that match molecular beams, one of them RPBE), the mean absolute error was 0.41 eV (46% of the mean size) in rev-vdW-DF2, 0.50 (55%) in r²SCAN+rVV10, 0.35 (39%) in optB88-vdW and 0.16 (18%) in RPBE. On average rev-vdW-DF2 put the 7 from the gas 0.56 eV (77%) too low, the 5 splittings on the surface 0.29 eV (31%) too low and the 3 recombinations 0.28 eV (22%) too high. In rev-vdW-DF2, 29 differences between them of over 0.2 eV (0.87 on average) were 58% off, and 86% had the right sign. So rev-vdW-DF2 missed our pass mark (0.2 eV and 25%, with differences under 50% off and 85% right in sign). RPBE met it. Trends between faces are barely tested. No measured case had a halogen, a precursor or a large ligand, or was on Mo or a silicide.", "Against 9 binding energies of H, O and small molecules on Ru, Rh and Ir, derived from measurements, the mean absolute error was 0.33 eV (29% of the mean size) in rev-vdW-DF2, 0.49 (43%) in r²SCAN+rVV10, 0.33 (29%) in optB88-vdW and 0.29 (25%) in RPBE. In rev-vdW-DF2, all of them were too strong. RPBE's error is mostly that of NH₃ and two alkanes, which it binds too weakly or not at all. In rev-vdW-DF2, 7 differences between them of over 0.2 eV (0.61 on average) were 25% off, and 100% had the right sign. So rev-vdW-DF2 missed our pass mark (0.2 eV and 25%, with differences under 50% off and 85% right in sign). Trends between faces are barely tested. No measured case had a halogen, a precursor or a large ligand, or was on Mo or a compound."], "this_network": {"fragments": 66, "steps": {"with a saddle": 103, "with no saddle on their lowest proposed path": 2, "with an estimated top": 3, "dropped, since a fragment of theirs falls apart by itself": 1}, "layers": 16}, "how_steps_are_given": "Each functional's list is the reaction energy and the barrier (electronic, in eV), and log10 of the rate constant per second at 200, 300 and 400 °C. All are for the bare face, and count from reactants that lie apart, so crowding changes them. A rate is the constant times each reactant's coverage, and a landing's is for one site at its dose's pressure. The bonds and the prefactor are rev-vdW-DF2's, and the prefactor goes with the electronic barrier at 300 °C. The lists of fastest steps rank only scissions, chosen transfers and desorption, and not additions or most other reverse steps, which may be faster.", "cycle": {"simulation": "rev-vdW-DF2's at 550 °C", "outcome": "growth, off the film's composition, with solid ScN favoured; the deposit rises steeply with a longer dose of Al(N(CH3)2)3, to several layers", "its last cycle's balance for each Sc atom, to two figures, without traces but with side reactions, which an endless supply of gas can make huge": "4.2 Al(N(CH3)2)3(g) + 1.9 [ScCl3]2(g) → 0.018 Al3Sc(s) + 0.15 ScAl2(s) + 0.82 ScAl(s) + 2.8 ScCl3(g) + 3 AlCl(g) + 0.29 C2H4(g) + 7.3 C2H2(g) + 9.9 HCN(g) + 25 H2(g) + 1.4 N2(g) + 0.076 CH3(g) + 0.084 CH4(g)", "route": "One closed route along that cycle's net flows, for one unit of ScAl. Others run beside it, so its net reaction needn't be the balance. On balance this route takes up no H2.", "net": {"reaction": "4 Al(N(CH3)2)3(g) + 1/2 [ScCl3]2(g) → ScAl(s) + 3 AlCl(g) + 6 C2H2(g) + 12 HCN(g) + 24 H2(g)", "electronic energy, and free energy at 200, 300 and 400 °C with each gas at 1 bar, in eV": {"rev-vdW-DF2": [51.2, 17.45, 11.78, 6.05], "r²SCAN+rVV10": [56.53, 22.78, 17.11, 11.38], "optB88-vdW": [50.42, 16.67, 11.0, 5.27], "RPBE": [45.12, 11.37, 5.7, -0.02]}, "agreement": "The functionals agree on the sign at 300 °C, where they differ by up to 11.41 eV, or 100% of its mean size.", "by_other_methods": {"about": "Enthalpy at 298 K, partly from measurement. The gases and the solid's free atoms are in each method, in Gaussians, with rev-vdW-DF2's vibrations. The atoms condense by their elements' measured enthalpies of sublimation (CRC Handbook, 2000), and a compound forms from its elements in rev-vdW-DF2. It has no spin–orbit coupling, whose lowering of a heavy atom would put deposition further downhill. No rate or simulation uses it. Against the tabulated enthalpies of 12 reductions of gaseous halides and oxides by H₂, the mean absolute error was 0.46 eV (20% of the mean size) in ωB97M-V, 0.55 (23%) in ωB97M(2) and 0.35 (15%) in CCSD(T). So ωB97M-V missed our pass mark (0.5 eV and 15%). On the 26 reactions by which the slabs' methods were checked, the mean absolute error was 0.72 eV (21% of the mean size) in ωB97M-V, 0.85 (25%) in ωB97M(2) and 0.32 (9.4%) in CCSD(T). On the 3 that burn ligands, the mean absolute error was 1.68 eV (2.7% of the mean size) in ωB97M-V, 1.68 (2.7%) in ωB97M(2) and 0.32 (2.1%) in CCSD(T) (on the 1 that gave a value). No scored case had Rh or Ir.", "enthalpy_at_25_°C_eV": {"CCSD(T)": 42.87, "ωB97M-V": 44.87, "ωB97M(2)": 43.69}}}, "doses": [{"dose": "ScCl3", "sum": "4 ScAl2(s) + 1/2 [ScCl3]2(g) → 5 ScAl(s) + 3 AlCl(g)", "steps": [{"step": "[ScCl3]2(g) → 2 ScCl3*", "times": "1/2", "rev-vdW-DF2": [-3.95, 0.0, 3.7, 3.6, 3.6], "r²SCAN+rVV10": [-4.1, 0.0, 3.7, 3.6, 3.6], "optB88-vdW": [-4.06, 0.0, 3.7, 3.6, 3.6], "RPBE": [-2.06, 0.0, 3.7, 3.5, 2.4]}, {"step": "ScCl3* → ScCl2* + Cl*", "rev-vdW-DF2": [0.65, 0.69, 5.3, 6.6, 7.5], "r²SCAN+rVV10": [0.67, 0.73, 4.9, 6.2, 7.2], "optB88-vdW": [0.69, 0.72, 5.0, 6.4, 7.3], "RPBE": [0.68, 0.7, 5.2, 6.5, 7.5], "bonds_at_the_saddle": "Sc–Cl 3.60 Å", "log10_prefactor": 12.7}, {"step": "ScCl2* → ScCl* + Cl*", "rev-vdW-DF2": [0.86, 0.86, 3.5, 5.1, 6.2], "r²SCAN+rVV10": [0.91, 0.93, 2.7, 4.5, 5.7], "optB88-vdW": [0.89, 0.89, 3.2, 4.9, 6.0], "RPBE": [0.91, 0.91, 3.0, 4.7, 5.9], "bonds_at_the_saddle": "Sc–Cl 3.76 Å", "log10_prefactor": 12.6}, {"step": "ScAl2(s) → ScAl(s) + Al*", "times": "4", "reaction_energy_eV": {"rev-vdW-DF2": 0.59, "r²SCAN+rVV10": 0.7, "optB88-vdW": 0.53, "RPBE": 0.67}}, {"step": "ScCl* → Sc* + Cl*", "rev-vdW-DF2": [0.99, 0.99, 2.1, 3.9, 5.2], "r²SCAN+rVV10": [1.09, 1.1, 0.9, 2.9, 4.3], "optB88-vdW": [1.01, 1.01, 1.8, 3.7, 5.0], "RPBE": [1.07, 1.07, 1.3, 3.3, 4.7], "bonds_at_the_saddle": "Sc–Cl 4.44 Å", "log10_prefactor": 12.6}, {"step": "Al* + Cl* → AlCl*", "times": "3", "rev-vdW-DF2": [0.08, 0.31, 9.5, 10.1, 10.5], "r²SCAN+rVV10": [0.01, 0.44, 8.1, 8.9, 9.5], "optB88-vdW": [0.09, 0.29, 9.7, 10.3, 10.7], "RPBE": [-0.24, 0.25, 10.1, 10.6, 10.9], "bonds_at_the_saddle": "Al–Cl 2.91 Å", "log10_prefactor": 12.8}, {"step": "AlCl* → AlCl(g)", "times": "3", "rev-vdW-DF2": [2.0, 2.0, -4.9, -1.3, 1.1], "r²SCAN+rVV10": [2.52, 2.52, -10.4, -5.9, -2.7], "optB88-vdW": [1.95, 1.95, -4.3, -0.8, 1.6], "RPBE": [1.8, 1.8, -2.7, 0.4, 2.7], "log10_prefactor": 16.3}, {"step": "Sc* → Sc(s)", "reaction_energy_eV": {"rev-vdW-DF2": -0.43, "r²SCAN+rVV10": -0.4, "optB88-vdW": -0.45, "RPBE": -0.41}}, {"step": "Sc(s) + Al* → ScAl(s)", "reaction_energy_eV": {"rev-vdW-DF2": -1.0, "r²SCAN+rVV10": -1.02, "optB88-vdW": -0.94, "RPBE": -0.97}}]}, {"dose": "Al(N(CH3)2)3", "sum": "4 ScAl(s) + 4 Al(N(CH3)2)3(g) → 4 ScAl2(s) + 12 HCN(g) + 30 H2(g) + 6 C2*", "steps": [{"step": "Al(N(CH3)2)3(g) → Al(N(CH3)2)3*", "times": "4", "rev-vdW-DF2": [-2.03, 0.0, 1.7, 3.3, 4.4], "r²SCAN+rVV10": [-2.13, 0.0, 0.6, 2.4, 3.6], "optB88-vdW": [-2.14, 0.0, 1.0, 2.7, 3.9], "RPBE": [-0.32, 0.0, 2.0, 1.5, 1.3]}, {"step": "Al(N(CH3)2)3* → Al(N(CH3)2)2* + N(CH3)2*", "times": "4", "rev-vdW-DF2": [0.03, 0.49, 7.8, 8.6, 9.3], "r²SCAN+rVV10": [0.04, 0.51, 7.6, 8.5, 9.1], "optB88-vdW": [0.08, 0.54, 7.2, 8.2, 8.9], "RPBE": [-0.18, 0.57, 7.0, 8.0, 8.7], "bonds_at_the_saddle": "Al–N 2.68 Å", "log10_prefactor": 13.0}, {"step": "Al(N(CH3)2)2* → Al(N(CH3)2)* + N(CH3)2*", "times": "4", "rev-vdW-DF2": [0.39, 0.73, 6.3, 7.6, 8.5], "r²SCAN+rVV10": [0.32, 0.77, 5.9, 7.3, 8.2], "optB88-vdW": [0.43, 0.74, 6.2, 7.5, 8.5], "RPBE": [0.24, 0.59, 7.8, 8.8, 9.6], "bonds_at_the_saddle": "Al–N 3.09 Å", "log10_prefactor": 14.0}, {"step": "Al(N(CH3)2)* → Al* + N(CH3)2*", "times": "4", "rev-vdW-DF2": [0.0, 0.49, 7.4, 8.3, 8.9], "r²SCAN+rVV10": [0.07, 0.71, 5.1, 6.4, 7.3], "optB88-vdW": [-0.01, 0.46, 7.7, 8.5, 9.1], "RPBE": [0.49, 0.86, 3.5, 5.0, 6.1], "bonds_at_the_saddle": "Al–N 2.82 Å", "log10_prefactor": 12.6}, {"step": "N(CH3)2* → CH3NCH2* + H*", "times": "12", "rev-vdW-DF2": [-0.46, 0.77, 6.2, 7.4, 8.2], "r²SCAN+rVV10": [-0.55, 0.83, 5.5, 6.8, 7.7], "optB88-vdW": [-0.45, 0.81, 5.7, 7.0, 7.8], "RPBE": [-0.24, 0.92, 4.6, 6.0, 7.0], "bonds_at_the_saddle": "C–H 1.75 Å", "log10_prefactor": 14.1}, {"step": "CH3NCH2* → CH3NCH* + H*", "times": "12", "rev-vdW-DF2": [0.09, 0.61, 7.7, 8.7, 9.3], "r²SCAN+rVV10": [0.1, 0.67, 7.1, 8.2, 8.9], "optB88-vdW": [0.07, 0.63, 7.5, 8.5, 9.2], "RPBE": [0.13, 0.65, 7.3, 8.3, 9.0], "bonds_at_the_saddle": "C–H 1.62 Å", "log10_prefactor": 14.1}, {"step": "CH3NCH* → CH3N* + CH*", "times": "12", "rev-vdW-DF2": [-0.6, 0.8, 5.4, 6.7, 7.7], "r²SCAN+rVV10": [-0.79, 0.77, 5.6, 6.9, 7.9], "optB88-vdW": [-0.72, 0.73, 6.0, 7.3, 8.2], "RPBE": [-0.42, 0.94, 3.8, 5.5, 6.6], "bonds_at_the_saddle": "C–N 2.02 Å", "log10_prefactor": 13.7}, {"step": "CH3N* → CH2N* + H*", "times": "12", "rev-vdW-DF2": [0.66, 0.95, 4.4, 5.9, 7.0], "r²SCAN+rVV10": [0.74, 1.02, 3.7, 5.3, 6.4], "optB88-vdW": [0.65, 0.98, 4.1, 5.6, 6.7], "RPBE": [0.72, 1.02, 3.6, 5.3, 6.4], "bonds_at_the_saddle": "C–H 1.79 Å", "log10_prefactor": 14.2}, {"step": "CH2N* → HCN* + H*", "times": "12", "rev-vdW-DF2": [0.25, 1.0, 3.6, 5.1, 6.3], "r²SCAN+rVV10": [0.11, 1.0, 3.5, 5.1, 6.2], "optB88-vdW": [0.2, 1.02, 3.3, 4.9, 6.1], "RPBE": [0.44, 1.08, 2.7, 4.5, 5.7], "bonds_at_the_saddle": "C–H 1.59 Å", "log10_prefactor": 13.9}, {"step": "HCN* → HCN(g)", "times": "12", "rev-vdW-DF2": [1.74, 1.74, -1.3, 1.8, 4.1], "r²SCAN+rVV10": [1.94, 1.94, -3.4, 0.1, 2.6], "optB88-vdW": [1.8, 1.8, -2.0, 1.3, 3.6], "RPBE": [0.9, 0.9, 7.7, 9.3, 10.4], "log10_prefactor": 17.1}, {"step": "CH* → C* + H*", "times": "6", "rev-vdW-DF2": [-0.41, 1.44, -0.8, 1.7, 3.4], "r²SCAN+rVV10": [-0.31, 1.56, -2.1, 0.6, 2.5], "optB88-vdW": [-0.4, 1.45, -0.9, 1.6, 3.3], "RPBE": [-0.2, 1.54, -1.9, 0.7, 2.6], "bonds_at_the_saddle": "C–H 1.66 Å", "log10_prefactor": 14.3}, {"step": "CH* + C* → CHC*", "times": "6", "rev-vdW-DF2": [0.34, 1.47, -2.5, 0.3, 2.2], "r²SCAN+rVV10": [0.32, 1.61, -4.0, -1.0, 1.1], "optB88-vdW": [0.41, 1.47, -2.5, 0.2, 2.2], "RPBE": [0.14, 1.37, -1.4, 1.1, 2.9], "bonds_at_the_saddle": "C–C 2.40 Å", "log10_prefactor": 13.2}, {"step": "CHC* → C2* + H*", "times": "6", "rev-vdW-DF2": [-0.21, 0.88, 5.0, 6.4, 7.5], "r²SCAN+rVV10": [-0.19, 1.01, 3.7, 5.4, 6.5], "optB88-vdW": [-0.26, 0.89, 4.9, 6.4, 7.4], "RPBE": [-0.07, 0.99, 3.9, 5.5, 6.7], "bonds_at_the_saddle": "C–H 1.58 Å", "log10_prefactor": 14.2}, {"step": "2 H* → H2*", "times": "30", "note": "Its top is the highest of several saddles.", "rev-vdW-DF2": [0.59, 1.05, 2.3, 4.3, 5.6], "r²SCAN+rVV10": [0.71, 1.14, 1.3, 3.5, 4.9], "optB88-vdW": [0.6, 1.1, 1.8, 3.8, 5.2], "RPBE": [0.52, 1.03, 2.5, 4.4, 5.8], "bonds_at_the_saddle": "H–H 1.01 Å", "log10_prefactor": 13.5}, {"step": "H2* → H2(g)", "times": "30", "rev-vdW-DF2": [0.28, 0.28, 11.8, 12.1, 12.3], "r²SCAN+rVV10": [0.3, 0.3, 11.5, 11.9, 12.2], "optB88-vdW": [0.27, 0.27, 11.9, 12.2, 12.4], "RPBE": [0.09, 0.09, 13.0, 13.1, 13.1], "log10_prefactor": 14.6}, {"step": "ScAl(s) + Al* → ScAl2(s)", "times": "4", "reaction_energy_eV": {"rev-vdW-DF2": -0.59, "r²SCAN+rVV10": -0.7, "optB88-vdW": -0.53, "RPBE": -0.67}}]}, {"dose": "H2", "sum": "6 H2(g) + 6 C2* → 6 C2H2(g)", "steps": [{"step": "H2(g) → H2*", "times": "6", "rev-vdW-DF2": [-0.28, 0.0, 5.8, 5.7, 5.7], "r²SCAN+rVV10": [-0.3, 0.0, 5.8, 5.7, 5.7], "optB88-vdW": [-0.27, 0.0, 5.8, 5.7, 5.7], "RPBE": [-0.09, 0.0, 4.9, 5.0, 5.1]}, {"step": "H2* → 2 H*", "times": "6", "note": "Its top is the highest of several saddles.", "rev-vdW-DF2": [-0.59, 0.46, 8.2, 8.9, 9.3], "r²SCAN+rVV10": [-0.71, 0.43, 8.6, 9.2, 9.6], "optB88-vdW": [-0.6, 0.5, 7.8, 8.5, 9.1], "RPBE": [-0.52, 0.52, 7.7, 8.4, 8.9], "bonds_at_the_saddle": "H–H 1.01 Å", "log10_prefactor": 12.9}, {"step": "C2* + H* → CHC*", "times": "6", "rev-vdW-DF2": [0.21, 1.09, 1.6, 3.6, 5.0], "r²SCAN+rVV10": [0.19, 1.19, 0.6, 2.8, 4.3], "optB88-vdW": [0.26, 1.14, 1.1, 3.2, 4.7], "RPBE": [0.07, 1.06, 1.9, 3.9, 5.3], "bonds_at_the_saddle": "C–H 1.58 Å", "log10_prefactor": 13.2}, {"step": "CHC* + H* → C2H2*", "times": "6", "rev-vdW-DF2": [-0.38, 1.07, 2.3, 4.2, 5.6], "r²SCAN+rVV10": [-0.25, 1.27, 0.1, 2.5, 4.1], "optB88-vdW": [-0.35, 1.12, 1.7, 3.8, 5.2], "RPBE": [-0.59, 0.94, 3.7, 5.4, 6.6], "bonds_at_the_saddle": "C–H 1.57 Å", "log10_prefactor": 13.6}, {"step": "C2H2* → C2H2(g)", "times": "6", "rev-vdW-DF2": [2.35, 2.35, -7.7, -3.4, -0.4], "r²SCAN+rVV10": [2.52, 2.52, -9.5, -4.9, -1.7], "optB88-vdW": [2.35, 2.35, -7.7, -3.5, -0.5], "RPBE": [1.71, 1.71, -0.9, 2.2, 4.3], "log10_prefactor": 17.2}]}]}, "competing_reactions": {"fastest_steps_of_each_reactant_and_ligand": {"ScCl3*": [{"step": "ScCl3* → ScCl2* + Cl*", "values": "as above"}, {"step": "ScCl3* + Al* → ScCl2* + AlCl*", "rev-vdW-DF2": [0.73, 0.93, 2.9, 4.6, 5.8], "r²SCAN+rVV10": [0.68, 0.94, 2.7, 4.5, 5.7], "optB88-vdW": [0.78, 0.96, 2.5, 4.3, 5.6], "RPBE": [0.44, 0.73, 5.0, 6.3, 7.3], "bonds_at_the_saddle": "Sc–Cl 4.55 Å, Cl–Al 2.20 Å", "log10_prefactor": 12.8}, {"step": "Al(N(CH3)2)2* + ScCl3* → Al(N(CH3)2)2Cl* + ScCl2*", "rev-vdW-DF2": [0.58, 0.95, 1.9, 3.7, 4.9], "r²SCAN+rVV10": [0.56, 1.02, 1.2, 3.1, 4.5], "optB88-vdW": [0.57, 0.9, 2.4, 4.1, 5.3], "RPBE": [0.85, 1.11, 0.2, 2.3, 3.8], "bonds_at_the_saddle": "Sc–Cl 3.35 Å, Al–Cl 2.37 Å", "log10_prefactor": 12.1}, {"step": "ScCl3* → ScCl3(g)", "rev-vdW-DF2": [2.97, 2.97, -13.3, -8.0, -4.3], "r²SCAN+rVV10": [3.12, 3.12, -14.9, -9.3, -5.4], "optB88-vdW": [3.06, 3.06, -14.2, -8.7, -4.9], "RPBE": [1.82, 1.82, -1.0, 2.2, 4.4], "log10_prefactor": 18.2}], "Al(N(CH3)2)3*": [{"step": "Al(N(CH3)2)3* → Al(N(CH3)2)2* + N(CH3)2*", "values": "as above"}, {"step": "Al(N(CH3)2)3* → Al(N(CH3)2)3(g)", "rev-vdW-DF2": [2.03, 2.03, -2.4, 1.2, 3.8], "r²SCAN+rVV10": [2.13, 2.13, -3.4, 0.4, 3.0], "optB88-vdW": [2.14, 2.14, -3.5, 0.3, 3.0], "RPBE": [0.32, 0.32, 13.0, 13.1, 13.1], "log10_prefactor": 19.1}, {"step": "Al(N(CH3)2)3* + ScCl3* → Al(N(CH3)2)3Cl* + ScCl2*", "rev-vdW-DF2": [0.64, -1.5, 0.9, 2.6], "r²SCAN+rVV10": [0.65, 1.3, -2.1, 0.4, 2.2], "optB88-vdW": [0.62, 1.26, -1.6, 0.8, 2.5], "RPBE": [0.97, 1.37, -2.8, -0.2, 1.6], "bonds_at_the_saddle": "Sc–Cl 4.26 Å, Al–Cl 2.73 Å", "log10_prefactor": 11.9}], "H2*": [{"step": "H2* → H2(g)", "values": "as above"}, {"step": "H2* → 2 H*", "values": "as above"}, {"step": "H2* + Cl* → HCl* + H*", "rev-vdW-DF2": [1.23, 1.35, -1.0, 1.3, 2.9], "r²SCAN+rVV10": [1.2, 1.35, -1.0, 1.3, 2.9], "optB88-vdW": [1.27, 1.4, -1.5, 0.9, 2.5], "RPBE": [1.09, 1.26, 0.0, 2.1, 3.6], "bonds_at_the_saddle": "H–H 1.11 Å, H–Cl 1.50 Å", "log10_prefactor": 13.2}], "N(CH3)2*": [{"step": "N(CH3)2* → CH3NCH2* + H*", "values": "as above"}]}, "the_precursor_alone": {"about": "One dose and purge of the precursor on the clean face at 400 °C, in rev-vdW-DF2's simulation.", "gases_given_off_less_taken_up_per_nm2": {"[ScCl3]2(g)": -1.3, "AlCl(g)": 0.061, "ScCl3(g)": 0.026}, "left_on_each_nm2": {"ScCl3*": 2.5, "Al*": 0.25}, "one_of_its_routes": "[ScCl3]2(g) → 2 ScCl3*", "steps": [{"step": "[ScCl3]2(g) → 2 ScCl3*", "values": "as above"}]}, "by_thermodynamics": {"about": "Each reactant's most favourable overall reaction by itself or with the film, whatever its rate, among the calculated solids and this network's gases, by rev-vdW-DF2's free energy at 300 °C.", "ScCl3": {"reaction": "[ScCl3]2(g) → 2 ScCl3(s)", "electronic energy, and free energy at 200, 300 and 400 °C with each gas at 1 bar, in eV": {"rev-vdW-DF2": [-2.75, -1.5, -1.01], "r²SCAN+rVV10": [-3.13, -1.87, -1.63, -1.38], "optB88-vdW": [-3.13, -1.88, -1.63, -1.39], "RPBE": [-0.75, 0.51, 0.75, 1.0]}}, "Al(N(CH3)2)3": {"reaction": "5 Al3Sc(s) + [Al(N(CH3)2)3]2(g) → 4 Al4C3(s) + AlN(s) + 5 ScN(s) + 18 H2(g)", "electronic energy, and free energy at 200, 300 and 400 °C with each gas at 1 bar, in eV": {"rev-vdW-DF2": [-10.71, -23.68, -25.5, -27.38], "r²SCAN+rVV10": [-11.86, -24.83, -26.65, -28.53], "optB88-vdW": [-13.3, -26.26, -28.09, -29.96], "RPBE": [-4.86, -17.83, -19.65, -21.53]}, "agreement": "The functionals agree on the sign at 300 °C, where they differ by up to 8.44 eV, or 34% of its mean size."}, "H2": "none"}, "decomposition_in_the_gas": {"method": "Single points in Gaussian bases in our DFT code, on PBE0-D3(BJ) structures, for the single steps that a search with the learned potential OrbMol-v2 found likeliest. Saddles have transition-state theory's rates, and bonds that break without one a ceiling, from rejoining at every collision. The rates are for 10 Pa of the vapour in 100 Pa of N2, and are forward ones alone, so less is lost where the products rejoin. Surfaces, chains and routes of several steps aren't counted, and can be far faster. Against 5 measured rates of silanes' and aluminium alkyls' eliminations at high pressure, the rates were off by a mean factor of 18.1 in ωB97M-V, 19.8 in PBE0-D3(BJ) and 86.0 in r²SCAN-D4. As free-energy barriers, in ωB97M-V, 8 differences between them of over 0.2 eV (0.68 on average) were 29% off, and 100% had the right sign. So ωB97M-V missed our pass mark (tenfold, with differences under 50% off and 85% right in sign). No transition metal's rate was checked, nor the slowing at low pressure. These rates aren't in the simulation.", "ScCl3": {"fastest_at_400_°C": "ScCl3 → ScCl2 + Cl", "doubts": ["Some of these results are doubtful; see the notes after them."], "log10 of the calculated channels' forward rate per second at 200, 300 and 400 °C": {"ωB97M-V": [-44.1, -33.1, -25.4], "PBE0-D3(BJ)": [-44.3, -33.2, -25.5], "r²SCAN-D4": [-45.4, -34.1, -26.3], "ωB97M(2)": [-45.1, -33.9, -26.1], "CCSD(T)": [-46.0, -34.6, -26.7]}, "notes_on_the_results": {"doubts": ["These are the rates of the route through single ScCl3 alone, and neither the vapour's rate nor a ceiling on it: at 300 °C it's mostly oligomers, which may decompose far faster by themselves.", "The splitting of Sc2Cl6 isn't counted as decomposition. In ωB97M-V, under 0.1% of the formula units in 10 Pa are single ScCl3 at 100 °C, and 5.1% at 400 °C. The total lacks their reactions with each other, and the oligomers' own channels."]}}, "Al(N(CH3)2)3": {"fastest_at_400_°C": "Al(N(CH3)2)3 → AlH(N(CH3)2)2 + CH3NCH2", "doubts": ["These are the rates of the route through single Al(N(CH3)2)3 alone, and neither the vapour's rate nor a ceiling on it: at 300 °C it's mostly oligomers, which may decompose far faster by themselves.", "Some of these results are doubtful; see the notes after them."], "log10 of the calculated channels' forward rate per second at 200, 300 and 400 °C": {"ωB97M-V": [-10.5, -5.0, -1.2], "PBE0-D3(BJ)": [-9.6, -4.3, -0.5], "r²SCAN-D4": [-8.3, -3.2, 0.4], "ωB97M(2)": [-10.5, -5.0, -1.2], "CCSD(T)": [-10.8, -5.3, -1.4]}, "notes_on_the_results": {"doubts": ["The splitting of Al2(N(CH3)2)6 isn't counted as decomposition. In ωB97M-V, under 0.1% of the formula units in 10 Pa are single Al(N(CH3)2)3 at 100 °C, and 16.8% at 400 °C. The total lacks their reactions with each other, and the oligomers' own channels."]}}, "H2": {"fastest_at_400_°C": "H2 → 2 H", "log10 of a ceiling on the calculated channels' forward rate per second at 200, 300 and 400 °C": {"ωB97M-V": [-39.8, -31.6, -25.8], "PBE0-D3(BJ)": [-38.0, -30.1, -24.5], "r²SCAN-D4": [-39.4, -31.3, -25.6], "ωB97M(2)": [-39.8, -31.6, -25.8], "CCSD(T)": [-40.2, -31.9, -26.1]}}}}, "simulated_growth": {"about": "Simulated every 25 °C. Growth is the metal's atoms a nm² in the last cycle, and counts from 0.15. It's unlimited, as in chemical vapour deposition, if it's over 30 or if a dose of the precursor by itself still deposits over a quarter as much after 200 to 1,900 s of it, on the shared steps, which lack any traps or routes that this cycle's add. That deposit may then still be changing, by tenfold or more. What one reactant deposits otherwise is named at about that share, and etching is a net loss of the metal. Such rates assume an endless supply of gas. Self-limited growth needn't be saturated, since the cycle may clear the residues that stop a reactant by itself. A window is where growth is self-limited, the metal's share of the deposit is within 9 at.% of the film's, the precursor doesn't go on depositing with its residues, and no foreign solid is named. One is named only if it's favoured at the end of every dose (in unlimited growth, of the precursor's), among the elements and the incomplete set of compounds, nearly all binary, that were calculated. The face also has to hold over one atom a nm² of each of its foreign elements, even if only in whole ligands, so a solid may be favoured within a window too. Of several, the one that gains most for each of its atoms is named, though another may be more stable. Where the cycles swing, and no solid passes that test in all of them, one that passes it in over half of them is named. Wherever growth passed those tests as self-limited, up to five cycles were also run with the precursor's dose 100 times as long, and likewise with that of any co-reactant with Al or Zn. The precursor's part of a deposit is its metal, and that co-reactant's is all the rest. Unless that part was then under 4.5 atoms a nm², or under 7.5 times the usual growth, whole runs followed with the dose 10 and 100 times as long, and one that swings gives its mean. A rise from one length to the next is steep if each usual dose's length adds over 0.15 atoms a nm², and over a quarter of the usual growth. Growth doesn't count as self-limited where that part passes 45 atoms a nm² (80 for the precursor on a metal, with a co-reactant of Si or B, or with one of Al or Zn where the precursor alone deposits under 0.15) with or after a steep rise, even if it then levels off. Where the hundredfold dose gave under 45, but over 13.5 and over 22.5 times the usual growth, a dose 1,000 times as long was run too, which counts only if its own rise is steep. All those runs start from the clean face, which a longer dose can poison sooner, so a rise can be missed. The amounts are given up to 400 °C, and not for the further runs. All four functionals put every checked deposition from a halide, a carbonyl or RuO4 too far uphill, by about half of its enthalpy's mean size, so a lack of growth, or etching, may be false even where they agree.", "doubt": "In rev-vdW-DF2 ScCl3's dose is over 10,000 times its vapour pressure at 50 to 350 °C, so it would probably just condense there. The model doesn't let it, so any growth there may be false. Near or below the simulated amounts of C* and N*, DFT's layers rebuild the face or react, so their saturation is unsure, and a real face may go on reacting.", "rev-vdW-DF2": {"outcomes": {"50 to 100 °C": "no growth of Al3Sc, with solid ScN favoured", "125 to 300 °C": "no growth of Al3Sc, with solid AlN favoured", "325 to 525 °C": "no growth of Al3Sc, with solid ScN favoured", "550 to 575 °C": "growth, off the film's composition, with solid ScN favoured; the deposit rises steeply with a longer dose of Al(N(CH3)2)3, to several layers", "625 °C": "the cycles deposit an excess of the co-reactant's metal, off the film's composition, with solid C favoured; a dose converts or removes nearly all of the main solid within reach, so the amounts may depend on that assumed depth; the co-reactant by itself, from the clean face, goes on depositing its own metal", "650 °C": "the cycles deposit an excess of the co-reactant's metal, off the film's composition, with solid ScN favoured; a dose converts or removes nearly all of the main solid within reach, so the amounts may depend on that assumed depth; the co-reactant by itself, from the clean face, goes on depositing its own metal"}, "°C": [100, 150, 200, 250, 300, 350, 400], "Sc in a cycle": [0, 0, 0, 0, 0, 0, 0], "Al in a cycle": [0, 0, 0, 0, 0.01, 0, -0.011], "Sc from the precursor alone": [0, 0, 0, 0, 0, 0, 0], "still_changing_in_the_last_cycle": "325 °C", "at_400_°C_where_the_cycles_give_no_growth": {"left_on_each_nm2": {"N*": 16, "ScCl3*": 1.9, "C*": 0.29, "ScCl2*": 0.097}, "most_limiting_step": "None was found within a few cycles, but making HCN* → HCN(g) ten times faster both ways helps later. Over the last 20 of 200 more cycles the mean growth is 0.0011 with that haste, and 0.00051 without. No other step was followed so long."}}, "r²SCAN+rVV10": {"°C": [100, 150, 200, 250, 300, 350, 400], "Sc in a cycle": [0, 0, 0, 0, 0, 0, 0], "Al in a cycle": [0, 0, 0, 0, 0, 0.0099, 0], "Sc from the precursor alone": [0, 0, 0, 0, 0, 0, 0], "still_changing_in_the_last_cycle": "375 to 400 °C", "where_the_layer_swings_from_cycle_to_cycle_so_that_the_last_ones'_mean_is_given": "625 °C", "at_400_°C_where_the_cycles_give_no_growth": {"left_on_each_nm2": {"N*": 16, "ScCl3*": 2.6, "Al*": 1.2}, "most_limiting_step": "HCl* → HCl(g), in the dose and purge of H2. Its barrier on the bare face is 0.39 eV. Made ten times faster both ways, it raises the growth a few cycles later from 0.0014 to 0.0041, the most of 1 tried that pile up no residue. Over the last 20 of 200 more cycles the mean growth is 0.0014 with that haste, and 0.00053 without."}}, "optB88-vdW": {"outcomes": {"50 to 100 °C": "no growth of Al3Sc, with solid ScN favoured", "125 to 275 °C": "no growth of Al3Sc, with solid AlN favoured", "300 to 575 °C": "no growth of Al3Sc, with solid ScN favoured", "600 to 625 °C": "growth, off the film's composition, with solid ScN favoured; the deposit rises steeply with a longer dose of Al(N(CH3)2)3, to several layers", "650 °C": "growth, off the film's composition, with solid ScN favoured; a dose converts or removes nearly all of the main solid within reach, so the amounts may depend on that assumed depth; the deposit rises steeply with a longer dose of Al(N(CH3)2)3, to several layers"}, "°C": [100, 150, 200, 250, 300, 350, 400], "Sc in a cycle": [0, 0, 0, 0, 0, 0, 0], "Al in a cycle": [0, 0, 0, 0, 0.01, -0.0066, 0], "Sc from the precursor alone": [0, 0, 0, 0, 0, 0, 0], "still_changing_in_the_last_cycle": "325 and 375 °C", "at_400_°C_where_the_cycles_give_no_growth": {"left_on_each_nm2": {"N*": 16, "C*": 2.8, "C2*": 1.9, "ScCl3*": 0.47}, "most_limiting_step": "The face is still slowly filling with Cl, of which the doses remove less than they bring."}}, "RPBE": {"outcomes": {"50 to 450 °C": "no growth of Al3Sc", "475 to 650 °C": "no growth of Al3Sc; the co-reactant by itself, from the clean face, goes on depositing its own metal"}, "°C": [100, 150, 200, 250, 300, 350, 400], "Sc in a cycle": [0, 0, 0, 0, 0.0073, 0.014, 0.021], "Al in a cycle": [0, 0, 0, 0, 0.022, 0.027, 0.042], "Sc from the precursor alone": [0, 0, 0, 0, 0, 0, 0], "atoms from Al(N(CH3)2)3 alone, in one dose after a long exposure of the clean face": [0, 0, 0, 0, 0.04, 0.064, 0.097], "at_400_°C_where_the_cycles_give_no_growth": {"left_on_each_nm2": {"C*": 0.26, "Al*": 0.11, "N*": 0.091}, "most_limiting_step": "Al(N(CH3)2)3* → Al(N(CH3)2)2* + N(CH3)2*, in the dose and purge of Al(N(CH3)2)3. Its barrier on the bare face is 0.57 eV. Made ten times faster both ways, it raises the growth a few cycles later from 0.021 to 0.18, the most of 18 tried that pile up no residue. Over the last 20 of 200 more cycles the mean growth is 0.11 with that haste, and 0.019 without."}}, "rev-vdW-DF2, if every adsorbate crowds every other": {"50 to 150 °C": "no growth of Al3Sc", "175 to 350 °C": "no growth of Al3Sc, with solid AlN favoured", "375 to 450 °C": "no growth of Al3Sc, with solid ScN favoured", "475 to 500 °C": "no growth of Al3Sc, with solid ScN favoured; the co-reactant by itself, from the clean face, goes on depositing its own metal", "525 °C": "growth, with solid ScN favoured; the co-reactant by itself, from the clean face, goes on depositing its own metal", "550 to 650 °C": "growth, with solid ScN favoured; a dose converts or removes nearly all of the main solid within reach, so the amounts may depend on that assumed depth; the co-reactant by itself, from the clean face, goes on depositing its own metal"}, "rev-vdW-DF2, if a metal atom can join or leave the film with one halogen, as at a kink": {"50 to 100 °C": "no growth of Al3Sc, with solid ScN favoured", "125 to 250 °C": "no growth of Al3Sc, with solid AlN favoured", "275 to 525 °C": "no growth of Al3Sc, with solid ScN favoured", "550 to 575 °C": "growth, off the film's composition, with solid ScN favoured; the deposit rises steeply with a longer dose of Al(N(CH3)2)3, to several layers", "625 °C": "the cycles deposit an excess of the co-reactant's metal, off the film's composition, with solid C favoured; a dose converts or removes nearly all of the main solid within reach, so the amounts may depend on that assumed depth; the co-reactant by itself, from the clean face, goes on depositing its own metal", "650 °C": "the cycles deposit an excess of the co-reactant's metal, off the film's composition, with solid ScN favoured; a dose converts or removes nearly all of the main solid within reach, so the amounts may depend on that assumed depth; the co-reactant by itself, from the clean face, goes on depositing its own metal"}}, "one_simulated_cycle": {"about": "Cycle 59 of rev-vdW-DF2's simulation at 550 °C, on each nm². Only the largest amounts are given.", "doses": [{"dose": "ScCl3", "gases_given_off_less_taken_up": {"AlCl(g)": 0.46, "ScCl3(g)": 0.42, "[ScCl3]2(g)": -0.29, "N2(g)": 0.02}, "left_after_its_purge": {"N*": 14, "C*": 2.7, "C2*": 0.98, "Sc*": 0.057}, "change_in_solids": {"ScAl(s)": 0.69, "ScAl2(s)": -0.53, "Al3Sc(s)": -0.027}}, {"dose": "Al(N(CH3)2)3", "gases_given_off_less_taken_up": {"H2(g)": 5.7, "Al(N(CH3)2)3(g)": -0.63, "N2(g)": 0.12, "HCN(g)": 0.067}, "left_after_its_purge": {"N*": 15, "C*": 3.2, "C2*": 2.6}, "change_in_solids": {"ScAl(s)": -0.56, "ScAl2(s)": 0.55, "Al3Sc(s)": 0.03}}, {"dose": "H2", "gases_given_off_less_taken_up": {"H2(g)": -1.9, "HCN(g)": 1.4, "C2H2(g)": 1.1, "N2(g)": 0.068, "C2H4(g)": 0.043, "CH4(g)": 0.013, "CH3(g)": 0.012}, "left_after_its_purge": {"N*": 14, "C*": 2.7, "C2*": 0.98}, "change_in_solids": {}}]}, "simulated_window_up_to_400_°C": {"rev-vdW-DF2": "none", "r²SCAN+rVV10": "none", "optB88-vdW": "none", "RPBE": "none", "agreement": "No functional has one.", "rev-vdW-DF2, if every adsorbate crowds every other": "none", "rev-vdW-DF2, if a metal atom can join or leave the film with one halogen, as at a kink": "none"}}